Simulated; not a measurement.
{"formula": "NbVPd2", "space_group": "P4/mmm", "property": "Bader charges", "method": {"name": "r²SCAN, with Bader's analysis of the density", "program": "our DFT code", "known_error": "In our tests on over 100 crystals, our DFT code's and VASP's mean charges of an element differed by 0.01 e in the median, and by about 0.3 e at most, in perchlorates, where our DFT code's match a calculation with all the electrons."}, "notes": ["A Bader charge is not an oxidation state: in a salt it's usually smaller, and in an alloy it also counts how the atoms share the space.", "Our own script averages the atoms' charges, and gives any maximum of the density on a bond between two like atoms of a non-metal or metalloid to those atoms.", "Electrons between the atoms, as in an electride, count as an atom's unless the density has a maximum there."], "caution": "The crystal's structure or ground state is in some doubt; see the notes after the results.", "values": {"mean_charges_e": {"Nb": 0.89, "V": 0.99, "Pd": -0.94}, "mean_basin_volumes_Å3": {"Nb": 14.4, "V": 11.0, "Pd": 17.9}}, "structure": {"cell": {"a": 2.776, "c": 7.931}, "sites": [["Nb", "1a", 0, 0, 0], ["V", "1b", 0, 0, 0.5], ["Pd", "2h", 0.5, 0.5, 0.2616]], "relaxed_in": "r²SCAN", "starting_structure": "a calculated one from the Alexandria database"}, "ground_state": {"method": "r²SCAN", "program": "our DFT code", "energy_above_hull_meV_per_atom": 83, "magnetic_order": "antiferromagnetic"}, "notes_on_the_results": {"notes": ["The remaining notes are on the crystal's structure and ground state.", "Only some starts reach its moments, and DFT often gives such a metal moments that the real one lacks, so this one's may not be real.", "In its magnetic order, a distortion strains the crystal by up to 0.4%, which is averaged out in the structure that is given."]}, "run_times": {"this_property": ["Our DFT code, r²SCAN single point with Bader charges (8 atoms, 1,728 k-points, spin-polarised): 52 s on 16 vCPUs (AMD EPYC)."]}}